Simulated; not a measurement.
{"formula": "V6IrAl", "space_group": "Pm-3", "property": "Bader charges", "method": {"name": "r²SCAN, with Bader's analysis of the density", "program": "our DFT code", "known_error": "In our tests on over 100 crystals, our DFT code's and VASP's mean charges of an element differed by 0.01 e in the median, and by about 0.3 e at most, in perchlorates, where our DFT code's match a calculation with all the electrons."}, "notes": ["A Bader charge is not an oxidation state: in a salt it's usually smaller, and in an alloy it also counts how the atoms share the space.", "Our own script averages the atoms' charges, and gives any maximum of the density on a bond between two like atoms of a non-metal or metalloid to those atoms.", "Electrons between the atoms, as in an electride, count as an atom's unless the density has a maximum there.", "The values leave out spin–orbit coupling."], "structure": {"cell": {"a": 4.76}, "sites": [["V", "6f", 0.2476, 0, 0.5], ["Ir", "1a", 0, 0, 0], ["Al", "1b", 0.5, 0.5, 0.5]], "relaxed_in": "r²SCAN", "starting_structure": "a calculated one from the Open Quantum Materials Database"}, "values": {"mean_charges_e": {"V": 0.45, "Ir": -2.44, "Al": -0.26}, "mean_basin_volumes_Å3": {"V": 11.9, "Ir": 22.7, "Al": 14.0}}, "ground_state": {"method": "r²SCAN", "program": "our DFT code", "energy_above_hull_meV_per_atom": 30, "magnetic_order": "none"}, "run_times": {"this_property": ["Our DFT code, r²SCAN single point with Bader charges (8 atoms, 864 k-points): 22 s on 4 vCPUs (AMD EPYC)."]}}